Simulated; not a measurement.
{"formula": "Sr2YSbO6", "space_group": "P2_1/c", "property": "large polarons", "method": {"name": "r²SCAN, by Fröhlich's model and Feynman's solution of it, from the band masses, the Born charges and the vibrations at Γ", "program": "dft", "known_error": "In our tests on six simple semiconductors and halides, the electrons' coupling lay within 20% of the value that follows from measurements in five (listed by Devreese, arXiv:cond-mat/0004497) and was half of it in CuCl (whose measured phonon we took from memory), and holes, edges of d or f bands and compounds of Pb, Bi or Po weren't tested."}, "notes": ["Spin–orbit coupling is left out. Where the edge is made of the p, d or f levels of Sb, it can change a mass severalfold, and the other values change with the mass.", "Masses are in electron masses, at the polar phonons' energy from each band edge, and α is the Fröhlich coupling. The model leaves out short-range forces, which can trap a carrier whatever its α.", "Here k is in the reciprocal vectors of the cell that is given.", "The remaining notes are on the crystal's structure and ground state.", "The gap in r²SCAN is typically 20 to 30% too narrow, by our tests."], "caution": "Some of these results are doubtful; see the notes after them.", "structure": {"cell": {"a": 5.814, "b": 5.865, "c": 10.07, "beta": 125.03}, "sites": [["Sr", "4e", 0.2583, 0.0328, 0.7505], ["Y", "2a", 0, 0, 0], ["Sb", "2d", 0.5, 0, 0.5], ["O", "4e", 0.1893, 0.0201, 0.2651], ["O", "4e", 0.2683, 0.7008, 0.039], ["O", "4e", 0.3438, 0.228, 0.0414]], "relaxed_in": "r²SCAN", "starting_structure": "a calculated one from the Materials Project"}, "values": {"electron_frohlich_coupling": 2.15, "electron_polaron_binding_meV": 135, "electron_polaron_mass_m_e": 0.67, "hole_frohlich_coupling": null, "hole_polaron_binding_meV": null, "hole_polaron_mass_m_e": null, "mean_longitudinal_polar_phonon_meV": 61}, "ground_state": {"method": "r²SCAN", "program": "dft", "energy_above_hull_meV_per_atom": 0, "magnetic_order": "none"}, "notes_on_the_results": {"notes": ["ε∞ is 3.70 and ε₀ is 16.6, and 1/ε∞ − 1/ε₀, as a mean over directions, is 0.210. The longitudinal polar modes that screen most lie between 33 and 89 meV.", "Electrons, at Γ: the conductivity mass is 0.44, and α uses ⟨√m⟩² = 0.44. Summed over the polar modes, α is 2.15, and with a mean phonon of 61 meV the length √(ħ/2mω) is 11.9 Å. The polaron is bound by 135 meV, and its mass is 0.67.", "Holes, at the zone-boundary point k = (0.5, 0.5, −0.5): the conductivity mass is 5.2, and α uses ⟨√m⟩² = 5.8, over 2 bands. Summed over the polar modes, α is 7.77, and with a mean phonon of 61 meV the length √(ħ/2mω) is 3.3 Å. The polaron is bound by 567 meV, and its mass is 240. The bands' mixing, which is left out, would make the polaron heavier. By direction and band, the masses run from about 2.7 to 16 or more, so one mass stands for them only roughly. The polaron's binding and mass are unsure, since so strongly coupled a carrier may well trap itself and hop, which a large polaron's model doesn't describe. None of these numbers for the holes counts as a value, since in r²SCAN another valley at a point near k = (0.05, 0, 0.36), or a flat stretch of the band, lies within 0.05 eV of their edge, and the model leaves that out.", "The remaining notes are on the crystal's structure and ground state.", "Learned potentials relaxed some other structures of this formula and put them higher, and DFT didn't calculate them, so one may still be lower."]}, "run_times": {"this_property": ["r²SCAN DFPT Γ-point phonons, permittivity and Born charges with their ground state (20 atoms, 36 k-points, further k-points of its own for the field's response): 40 s on 16 vCPUs (AMD EPYC).", "r²SCAN single point with band energies, 5 runs (20 atoms, 36 k-points): from 5 s (bands at 30 k-points) to 13 s (bands at 105 k-points) on 16 vCPUs (AMD EPYC), summing to 43 s.", "Together these used 22 vCPU-minutes."]}}